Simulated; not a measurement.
{"formula": "K3LiPu2O6", "space_group": "C2/m", "property": "refractive index and optical absorption", "method": {"name": "r²SCAN by independent particles, moved to HSE06's gap, without excitons, local fields, phonons or spin–orbit coupling", "program": "dft", "known_error": "We have no test on magnets, and in our tests on 54 other crystals with direct gaps over 1.2 eV, it missed the refractive index measured below the gap by 3% on average."}, "notes": ["Spin–orbit coupling, which is left out, splits a partly filled f shell, and may change the gap and this spectrum markedly.", "The onsets share the error of HSE06's gap. We have no test on such magnets, and in our tests on four magnetic dioxides of actinides HSE06 missed the measured gap by 0.3 eV on average.", "The remaining notes are on the crystal's structure and ground state.", "A partly filled 5f shell has several states in r²SCAN, and a calculation can end in one that is up to 0.1 eV per atom above the lowest, with another gap and another ranking of the magnetic orders.", "r²SCAN puts the filled 5f levels of plutonium too high and the empty ones too low, so the real gap may be much wider than r²SCAN's, as it was by 1.5 to 2 eV in our tests of three dioxides.", "With spin–orbit coupling a gap in r²SCAN is usually too narrow, so it needn't be nearer the real one than the gap without.", "r²SCAN can choose the wrong magnetic order, or give one to a crystal that really has none."], "caution": "Some of these results are doubtful; see the notes after them.", "structure": {"cell": {"a": 5.92, "b": 10.498, "c": 6.433, "beta": 107.33}, "sites": [["K", "2a", 0, 0, 0], ["K", "4g", 0, 0.3459, 0], ["Li", "2d", 0, 0.5, 0.5], ["Pu", "4h", 0, 0.1656, 0.5], ["O", "4i", 0.2098, 0, 0.6849], ["O", "8j", 0.2449, 0.3192, 0.6927]], "relaxed_in": "r²SCAN", "starting_structure": "a calculated one from the Alexandria database"}, "values": {"refractive_index_at_long_wavelengths": 1.91, "electronic_permittivity": 3.65, "refractive_index_at_589_nm": 1.98, "refractive_index_at_589_nm_by_polarisation": {"nearly perpendicular to the ab plane": 1.81, "along b": 2.02, "at 6° from a": 2.1}, "birefringence_at_long_wavelengths": 0.21, "birefringence_at_589_nm": 0.292, "abbe_number": 12, "onset_of_direct_absorption_at_1_per_μm_eV": 2.96, "onset_above_band_gap_eV": 0.0, "onset_of_direct_absorption_at_10_per_μm_eV": 3.06, "direct_absorption_at_589_nm_per_μm": 0, "efficiency_of_an_ideal_solar_cell_0.5_μm_thick_by_direct_absorption_percent": 5.0}, "ground_state": {"method": "r²SCAN", "program": "dft", "energy_above_hull_meV_per_atom": 38, "magnetic_order": "antiferromagnetic"}, "notes_on_the_results": {"notes": ["Every transition is moved up by 1.78 eV, which makes the least direct gap 2.96 eV, as in HSE06. That is also its band gap.", "The transition across r²SCAN's least direct gap is weak: its Kane energy 2|p|²/m is 0.02 eV, as a mean over polarisations. That is summed over the 2 transitions within about 0.03 eV of the lowest. No transition at that point up to 3.0 eV higher has a mean Kane energy of 1 eV. But absorption is strong just above that gap, so the transition across the least direct gap doesn't describe the edge.", "Some polarisation reaches 1 per μm at 2.96 eV, and at 3.66 eV all of them do, a spread of 0.70 eV. The first polarisation lies along b and the last nearly perpendicular to the ab plane, 90° apart.", "Up to 10 eV, the mean ε₂, smoothed by 0.1 eV, has peaks of 1.4 at 3.1 eV, 1.5 at 3.7 eV, 3.5 at 7.5 eV and 3.0 at 8.8 eV.", "Sunlight (AM1.5G) offers 2.1 mA/cm² above the band gap of 2.96 eV, of which a film 500 nm thick on a mirror, with no reflection at its front, absorbs 2.1. With only the radiative loss of a perfect absorber with that gap, a film's efficiency would be 5.0%. That is as uncertain as the absorption near the edge.", "The shift exceeds the gap that it corrects, so the strength of the absorption near the edge is uncertain. Where that absorption is strong, the index is uncertain too, even at long wavelengths. In a magnet one shift for all transitions is crude, and those within an ion's own shell, which colour many such crystals, are missing. With Pu, spin–orbit coupling could lower the edge by anything from almost nothing to about 1.2 eV, and no value from this spectrum is corrected for that. If p, d or f levels of Pu form a band edge, spin–orbit coupling mixes them, which can brighten a weak or forbidden transition, though not one that parity forbids, and can shrink the spread between polarisations. r²SCAN misplaces the f levels of Pu, so the transitions from or to them are unreliable.", "The remaining notes are on the crystal's structure and ground state.", "The ground state's moments on plutonium are the spins alone, without the orbital moments that spin–orbit coupling brings. The real moments on plutonium, and their order, may be quite different, or they may vanish."]}, "run_times": {"this_property": ["HSE06 single point with band energies, 2 runs (24 atoms, 18 k-points, bands at 8 k-points, spin-polarised): 9.5 to 18 min each on 16 vCPUs.", "PBEsol+U single point, 2 runs (24 atoms, 8 k-points, spin-polarised): 30 to 46 s each on 4 vCPUs (Intel Xeon).", "PBEsol+U search for the lowest filling of the orbitals (24 atoms, 8 k-points, spin-polarised, light settings): 88 s on 4 vCPUs (Intel Xeon).", "r²SCAN single point with independent-particle optics, 2 runs (24 atoms, 100 k-points, spin-polarised): 96 s (1 k-point for the optics, 80 empty bands) and 29 min (127 empty bands, k·p interpolation between the k-points) on 16 vCPUs (Intel Xeon).", "Together these used 16 vCPU-hours."]}}